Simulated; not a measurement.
{"formula": "Ag3CuS2", "space_group": "I4_1/a", "property": "band gap", "method": {"name": "HSE06, without phonons or spin–orbit coupling, but for the values that name the coupling", "program": "dft", "known_error": "In our tests on 80 compounds of Cu or Ag, HSE06 missed the measured gap by 0.35 eV on average, and was usually too narrow."}, "notes": ["HSE06's band edges were sought on its k-mesh, at points where the ground state's bands lie at or near their edges, and where its own levels pointed to a narrower gap. So a place that symmetry doesn't fix is usually taken from those bands, and is only rough.", "Coordinates of k are in the reciprocal axes of the conventional cell."], "caution": "The crystal's structure or ground state is in some doubt; see the notes after the results.", "values": {"band_gap_eV": 1.94, "gap_type": "indirect, but nearly direct", "valence_top_at": "near k = (0.33, 0.33, 0)", "conduction_bottom_at": "Γ", "least_direct_gap_eV": 1.96, "least_direct_gap_at": "Γ", "band_gap_with_spin_orbit_eV": 1.92}, "measured": ["Measured on Ag3CuS2 (tetragonal, I41/amd): band gap 1.05 eV (298 K, direct, approximate value).", "Measured on Ag3CuS2 (room-temperature tetragonal, I41/amd): band gap 1.05 eV (powder, 300 K, diffuse reflectance).", "Measured on Ag3CuS2 (jalpaite, I41/amd): optical gap 1.05 eV (optical reflectance)."], "structure": {"origin_choice": 2, "cell": {"a": 9.183, "c": 10.935}, "sites": [["Ag", "8c", 0, 0, 0], ["Ag", "16f", 0.1421, 0.0044, 0.5757], ["Cu", "8e", 0, 0.25, 0.4723], ["S", "16f", 0.0145, 0.4847, 0.7776]], "relaxed_in": "r²SCAN", "starting_structure": "a calculated one from the Materials Project"}, "ground_state": {"method": "r²SCAN", "program": "dft", "energy_above_hull_meV_per_atom": 13, "band_gap_eV": 1.35, "magnetic_order": "none"}, "notes_on_the_results": {"notes": ["The gap with spin–orbit coupling is HSE06's, less the 0.02 eV that the coupling takes from the gap in r²SCAN on this structure.", "The remaining notes are on the crystal's structure and ground state.", "The crystal's relaxation moved far from the starting structure."]}, "run_times": {"this_property": ["HSE06 single point with band energies (24 atoms, 45 k-points, bands at 6 k-points): 59 s on 32 vCPUs (AMD EPYC).", "r²SCAN+SOC single point with band energies (24 atoms, 3×3×3 k-mesh, with a search for the band edges over many further k-points): 24 s on 16 vCPUs (AMD EPYC).", "Together these used 38 vCPU-minutes.", "Of these, the runs added for a study of the band edges with spin–orbit coupling (methods run: r²SCAN+SOC) used 6.4 vCPU-minutes.", "A calculation may also rest on runs that weren't added for it."]}}